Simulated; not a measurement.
{"formula": "FrTlNiF6", "space_group": "Imma", "property": "magnetic ordering temperature, exchange couplings and magnons", "method": {"name": "r²SCAN+U (U = 2.4 eV on Ni) fit to collinear orders' energies, with a classical Monte Carlo", "program": "The DFT code and UppASD 6.0.2", "known_error": "On oxides and fluorides with a U it was mostly too low, and came within a quarter of the measured ordering temperature for 7 of 9 in our first test but only 1 of 11 in a second, where it gave 0.1 to 2 times the measured one, and it was far too high for a ferromagnetic iodide."}, "notes": ["The couplings are from the energies of collinear orders, with the relaxed crystal held. 13 runs were made, in cells of up to 36 atoms. The k-meshes have 18 to 27 points.", "The magnons are from linear spin-wave theory without anisotropy.", "The Curie–Weiss temperature is much rougher than an ordering temperature, and can have the wrong sign where couplings compete.", "A coupling's neighbours are the number of such pairs that an atom of its first site has, on average.", "With the same couplings, quantum spins S would have mean-field and Curie–Weiss temperatures (S + 1)/S times as large as these classical ones.", "With a U the couplings and magnons may still be too strong. Classical spins order too low, which can hide that in the temperature.", "The values leave out spin–orbit coupling.", "The remaining notes are on the crystal's structure and ground state.", "Nearly all the compounds of Fr from which the hull is built are copies of like elements' compounds, so a missing competing phase is likelier than usual.", "In our tests on five chlorides and bromides, the gap in r²SCAN with a U was up to 1.5 eV too narrow. We have tested no fluoride, whose gap may be several eV too narrow.", "r²SCAN+U can choose the wrong magnetic order, or give one to a crystal that really has none."], "structure": {"cell": {"a": 7.567, "b": 7.941, "c": 10.666}, "sites": [["Fr", "4e", 0, 0.25, 0.5922], ["Tl", "4a", 0, 0, 0], ["Ni", "4c", 0.25, 0.25, 0.25], ["F", "4e", 0, 0.25, 0.2959], ["F", "4e", 0, 0.25, 0.9056], ["F", "16j", 0.2164, 0.0685, 0.1197]], "relaxed_in": "r²SCAN+U (U = 2.4 eV on Ni)", "starting_structure": "a guess, made by putting other elements into another crystal's structure, with its cell estimated from like compounds, by learned potentials and a fit to DFT's volumes"}, "values": {"neel_temperature_K": 29, "mean_field_temperature_K": 83, "curie_weiss_temperature_K": -83, "model_keeps_the_order": true, "magnon_bandwidth_meV": 22, "fastest_magnon_speed_km_per_s": 12, "slowest_magnon_speed_km_per_s": 3.6, "mean_spins_with_what_they_induce_μB": {"Ni": 2.0}, "chief_couplings": [{"pair": "Ni–Ni", "distance_Å": 3.78, "neighbours": 2, "spins": "opposed", "J_meV": -10.0}, {"pair": "Ni–Ni", "distance_Å": 6.65, "neighbours": 4, "spins": "opposed", "J_meV": -0.38}, {"pair": "Ni–Ni", "distance_Å": 7.57, "neighbours": 2, "spins": "parallel", "J_meV": -0.05}, {"pair": "Ni–Ni", "distance_Å": 7.65, "neighbours": 4, "spins": "parallel", "J_meV": 0.05}, {"pair": "Ni–Ni", "distance_Å": 7.65, "neighbours": 4, "spins": "parallel", "J_meV": -0.03}]}, "ground_state": {"method": "r²SCAN+U", "program": "dft", "energy_above_hull_meV_per_atom": 0, "magnetic_order": "antiferromagnetic"}, "notes_on_the_results": {"notes": ["They are fitted to E = −Σ J e·e over pairs of unit vectors, so a positive J favours parallel spins. There are 5 couplings, out to 7.6 Å, which take in those of longer bonds. The fit misses the energies by 0.02 meV per spin, where those energies span 21 meV per spin.", "All of one atom's couplings add up to: Ni +21.5 meV. In such a sum each counts as positive where it favours this order. In the model, parallel spins lie 21 meV per spin above this order, with the structure held.", "In the model this order is stable against every small turn, so no spiral, canting or other order lies lower."]}, "run_times": {"this_property": ["r²SCAN+U single point, 2 runs (18 atoms, 3×3×3 k-mesh, spin-polarised): 69 to 95 s each on 4 vCPUs (Intel Xeon).", "r²SCAN+U single point, 11 runs (36 atoms, spin-polarised): from 30 s to 74 s (both of those: 18 k-points) on 16 vCPUs (Intel Xeon), summing to 10 min.", "UppASD, classical Heisenberg Monte Carlo temperature scan with the model's ground state and spin waves (2 spins and 16 couplings per cell, supercells of some thousands of spins): 36 s on 16 vCPUs (AMD EPYC).", "Together these used 3.0 vCPU-hours."]}}